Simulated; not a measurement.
{"formula": "Ra2CrPuO6", "space_group": "Fm-3m", "property": "relaxed structure and formation energy", "method": {"name": "r²SCAN+U (U = 1 eV on Cr)", "program": "dft", "known_error": "On oxides and halides with a U in our tests, it missed measured formation enthalpies by 0.03 eV per atom and volumes by 1% on average."}, "notes": ["DFT took every step of the relaxation. No distortion of lower symmetry was looked for, except any that an order of spins or orbitals brings, so the crystal may be unstable against one.", "The values with spin–orbit coupling rest on a further run, with no atom moved and the spins started along c. All the others leave it out. With Pa to Cm we haven't tested the coupling's effect on the formation energy against measurement, and it can differ much between functionals and between programs.", "The hull is built from a list of measured and predicted phases of these elements, in the same method. Most of those were relaxed by a learned potential and then loosely by DFT, which in a few left the potential's cell as it was.", "The energies of the metals with a U, and of O₂, F₂ and Cl₂, each have a shift that is fitted to measured formation enthalpies.", "The density takes Pu's mass number as 244.", "The formation energy is relative to bcc Ra, Cr's fitted energy, distorted δ-Pu (not its usual form, antiferromagnetic in r²SCAN, unlike the real metal) and O₂'s fitted energy.", "Our list of phases has no other structure of this formula, so none was compared.", "Nearly all the compounds of Ra from which the hull is built are copies of like elements' compounds, so a missing competing phase is likelier than usual.", "A partly filled 5f shell has several states in r²SCAN, and a calculation can end in one that is up to 0.1 eV per atom above the lowest, with another gap and another ranking of the magnetic orders.", "The moments on plutonium are the spins alone, without the orbital moment, which opposes the spin and is usually as large or larger. The real moments on plutonium, and their order, may be quite different, or they may vanish.", "Radium and plutonium have no stable isotopes, so this crystal is radioactive.", "r²SCAN+U can choose the wrong magnetic order, or give one to a crystal that really has none."], "values": {"formation_energy_eV_per_atom": -2.976, "energy_above_hull_meV_per_atom": 3, "band_gap_eV": 1.03, "gap_is_direct": false, "least_direct_gap_eV": 1.04, "density_g_per_cm3": 9.51, "volume_Å3_per_atom": 14.74, "magnetic_order": "ferrimagnetic", "kind_of_order_is_decided_in_this_method": true, "net_moment_μB_per_formula_unit": 0.0, "formation_energy_with_spin_orbit_eV_per_atom": -3.013, "band_gap_with_spin_orbit_eV": 1.09, "dimensions_of_bonding": 3, "is_polar": false, "nearest_neighbours_Å": {"Cr–O": 2.04, "Pu–O": 2.15, "Ra–O": 2.97}, "neighbours": {"Ra": "12 O at 2.97 Å [RaO₁₂ cuboctahedron]", "Cr": "6 O at 2.04 Å [CrO₆ octahedron]", "Pu": "6 O at 2.15 Å [PuO₆ octahedron]", "O": "1 Cr at 2.04 Å, 1 Pu at 2.15 Å and 4 Ra at 2.97 Å"}, "shortest_distances_of_other_pairs_Å": {"Ra–Cr": 3.63, "Ra–Pu": 3.63}, "lowest_mixture_of_other_formulas": [{"formula": "RaPuO3", "space_group": "R-3c", "share_of_atoms": 0.5, "formation_energy_eV_per_atom": -3.369, "structure_is_by_analogy": true}, {"formula": "Ra3Cr2O8", "space_group": "C2", "share_of_atoms": 0.325, "formation_energy_eV_per_atom": -2.617, "structure_is_by_analogy": true}, {"formula": "RaCr2O4", "space_group": "Pmmn", "share_of_atoms": 0.175, "formation_energy_eV_per_atom": -2.54, "structure_is_by_analogy": true}], "energy_above_that_mixture_meV_per_atom": 3}, "structure": {"cell": {"a": 8.385}, "sites": [["Ra", "8c", 0.25, 0.25, 0.25], ["Cr", "4a", 0, 0, 0], ["Pu", "4b", 0.5, 0.5, 0.5], ["O", "24e", 0.2437, 0, 0]], "relaxed_in": "r²SCAN+U (U = 1 eV on Cr)", "before_relaxation": {"source": "a guess, made by putting other elements into another crystal's structure, with its cell estimated from like compounds, by learned potentials and a fit to DFT's volumes", "space_group": "Fm-3m", "cell": {"a": 8.329}, "sites": [["Ra", "8c", 0.25, 0.25, 0.25], ["Cr", "4a", 0, 0, 0], ["Pu", "4b", 0.5, 0.5, 0.5], ["O", "24e", 0.2424, 0, 0]]}}, "notes_on_the_results": {"notes": ["Through its 12 O, Ra shares faces with 6 Ra, 4 Cr and 4 Pu, and corners with 12 Ra. Through its 6 O, Cr shares faces with 8 Ra, and corners with 6 Pu. Through its 6 O, Pu shares faces with 8 Ra, and corners with 6 Cr.", "The relaxed crystal is itself among the listed phases, one built by analogy with a form of Ba₂CrUO₆.", "Occupations of the d shells' natural orbitals, out of 1 for each spin, with U = 1 eV on Cr: Cr, majority 0.98 × 3, 0.31 × 2 and minority 0.22 × 2, 0.10 × 3.", "The band gap is indirect, from L to Γ. Both edges of the gap belong to the spin of the negative moments. The least direct gap within one spin lies at L. r²SCAN puts the filled 5f levels of plutonium too high and the empty ones too low, so the real gap may be much wider than r²SCAN's, as it was by 1.5 to 2 eV in our tests of three dioxides."]}, "run_times": {"relaxation_and_ground_state": ["r²SCAN+U single point, 10 runs: from 5 s (10 atoms, 6×6×6 k-mesh, light settings) to 50 s (10 atoms, 8×8×8 k-mesh, spin-polarised) on 4 vCPUs, summing to 4.3 min.", "r²SCAN+U single point, 11 runs (spin-polarised): from 19 s (10 atoms, 6×6×6 k-mesh, light settings) to 2.3 min (20 atoms, 108 k-points, light settings) on 16 vCPUs, summing to 9.8 min.", "r²SCAN+U search for the lowest filling of the orbitals (10 atoms, 16 k-points, spin-polarised, light settings): 3.0 min on 4 vCPUs (Intel Xeon).", "r²SCAN+U relaxation, 10 runs (spin-polarised): from 47 s (10 atoms, 7×7×7 k-mesh, 6 steps) to 4.9 min (20 atoms, 64 k-points, 9 steps) on 16 vCPUs (Intel Xeon), summing to 18 min.", "r²SCAN+U single point with band energies, 4 runs (10 atoms, spin-polarised): from 11 s (4×4×4 k-mesh, bands at 10 k-points) to 27 s (7×7×7 k-mesh, bands at 34 k-points) on 4 vCPUs, summing to 78 s.", "r²SCAN+U+SOC single point with band energies (10 atoms, 4×4×4 k-mesh, bands at 10 k-points): 62 s on 4 vCPUs (AMD EPYC).", "Together these used 8.0 vCPU-hours."]}}